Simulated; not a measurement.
{"step": "Ni(dmap)2* → Ni(dmap)* + dmap*", "covered_by": "H*, 18 in the cell, or 11.0 a nm²", "abbreviations": {"dmap": "1-dimethylamino-2-propoxide, C5H12NO"}, "face": "NiAl(110)", "about": "Part of a network of reactions for the thermal atomic layer deposition of NiAl on itself. The slab was cut from the crystal at rev-vdW-DF2's lattice (a = 2.881 Å), and is 6.2 Å thick, with its lowest 50% of atoms held and Al and Ni outermost. In rev-vdW-DF2 it had the lowest surface energy of 8 endings of 5 low-index faces that aren't polar, each in its smallest cell, at chemical potentials midway between those of the film's equilibria with its two neighbouring solids. In rev-vdW-DF2's tests of this slab with Cl, CO and an adatom, a finer k-mesh than the energies' moved an energy of adsorption by up to 0.02 eV (1.2%), a wider cell (where the site was the same) by 0.01 eV (1.1%), and more held layers by 0.04 eV (2.9%), where the percentages are of those energies' mean size.", "method": "Plane-wave PAW DFT in our DFT code. rev-vdW-DF2 made the structures and vibrations, from starts that learned potentials proposed, and r²SCAN+rVV10, optB88-vdW and RPBE are single points on those structures. optB88-vdW is close kin to rev-vdW-DF2, so their agreement shows little. RPBE has no dispersion, so it binds large fragments too weakly, to the slab and to each other. A star marks what is adsorbed. Energies are electronic, with no zero-point energy unless they say so. PET-MAD ran with D3 dispersion. The slab is Al56Ni56, with its lowest 56 atoms held, in a cell of 1.64 nm² by 27.5 Å, with a dipole correction. Its k-mesh is 2×2 shifted for structures and 3×3 for energies, which are extrapolated from a Gaussian smearing of 0.2 eV. Each energy had a search for lower electronic states. rev-vdW-DF2's also tested for a magnet, and the other methods have spin only where it found one. In a bond or a structure the slab's atoms are marked (s) and the layer's (l), and z is from the slab's highest atom under the layer alone. Atoms count as bonded within 1.22 times the sum of their covalent radii plus 0.1 Å, and hollows of different stacking aren't told apart. Wavenumbers are with the slab held still, so by the reduced mass the stretch of a bond to one of its atoms is too low, by up to about half where that atom is much the lighter. The layer is held still too, so the stretch of a heavy atom's bond to one of its light atoms can be several times too low. The layer's copies are spectators, and whatever the equation names is added to them. Every structure has that same count, which stay whole on the slab but are arranged anew, and its energy is taken against the layer alone, as its own search arranged it, which needn't be the lowest way. What is added can squeeze the spectators into the rest of a small cell, which can cost more than on a wide face at this coverage. Only a metal atom that is added, bare or in a complex, may bond to spectators, and not if one of its ligands is their like. Any other bond to one counts as another species, and so as another step. Whether such a layer would form, or last at a process's temperature, isn't tested here. Each reactant and product is at its lowest found, in a cell of its own with the whole layer. But Ni(dmap)2* was sought by landing the free molecule, so a lower form may lie behind a barrier. A path may pass through such a form, and the values still count from the given one.", "the_layer_alone_in_rev-vdW-DF2": {"copies_by_their_bonds": {"H to 1 Al and 2 Ni": 13, "H to 1 Al and 1 Ni": 3, "H to 2 Al and 1 Ni": 2}}, "search": "The learned potential PET-MAD began 64 scans, tried tops in 96 further arrangements of the spectators, and refined the lowest. A further search put DFT's top on the clean face among the spectators. Another search began from a low pose of Ni(dmap)2* that DFT had relaxed. DFT tried only the lowest few paths, and a lower one may exist. Moves between sites, of the spectators too, are taken to be faster than the step.", "known_errors": ["Against 15 barriers of small molecules on Ru, Rh, Ir and NiAl, derived from measurements (three are those of functionals that match molecular beams, one of them RPBE), the mean absolute error was 0.41 eV (46% of the mean size) in rev-vdW-DF2, 0.50 (55%) in r²SCAN+rVV10, 0.35 (39%) in optB88-vdW and 0.16 (18%) in RPBE. On average rev-vdW-DF2 put the 7 from the gas 0.56 eV (77%) too low, the 5 splittings on the surface 0.29 eV (31%) too low and the 3 recombinations 0.28 eV (22%) too high. In rev-vdW-DF2, 29 differences between them of over 0.2 eV (0.87 on average) were 58% off, and 86% had the right sign. So rev-vdW-DF2 missed our pass mark (0.2 eV and 25%, with differences under 50% off and 85% right in sign). RPBE met it. Trends between faces are barely tested. No measured case had a halogen, a precursor or a large ligand, or was on Mo or a silicide.", "In all 26 whole reactions that were checked against tabulated enthalpies (of metal halides, carbonyls and RuO₄), all four methods put the way from the gaseous precursor to the film too far uphill, by a mean 1.6 to 1.9 eV a molecule (47% to 57% of the mean size). Their spread doesn't show this error, and how it's shared among the steps is unknown.", "That check is of clean faces. Among spectators only two values were checked, water's binding among O on Ru and CO's barrier to burning among O on Rh (with 0.44 of a layer, against the measured 0.5), and the mean absolute error was 0.18 eV (20% of the mean size) in rev-vdW-DF2, 0.33 (37%) in r²SCAN+rVV10, 0.18 (21%) in optB88-vdW and 0.27 (30%) in RPBE. These are too few for a pass.", "A lower arrangement may exist. A fragment that is no step's reactant has seldom had such a start.", "Of 161 random states and tops on covered faces, a search twice as long from another seed found one lower by over 0.1 eV for 29 (18%), by 1.12 eV at most, and only a higher one for 25. It found one for 1 of the 2 that had none.", "In 14 random cases with no spin in the narrower cells, VASP's r²SCAN+rVV10 gave the saddles' heights over their two ends within 0.008 eV of this program's on average (1.0% of their mean size), and 0.04 eV at worst."], "outcome": "The top is a saddle that was converged on DFT's forces, with a negative curvature along its mode. DFT relaxations from its two sides gave the structures before and after it. Those could stop at 0.05 eV/Å, so either may be a shelf and no true minimum.", "top_above_the_reactants_eV": {"covered": {"r²SCAN+rVV10": 0.58, "optB88-vdW": 0.42, "RPBE": 0.28}, "clean": {"r²SCAN+rVV10": 1.1, "optB88-vdW": 0.79, "RPBE": 0.78}}, "top_above_the_free_molecule_eV": {"covered": {"r²SCAN+rVV10": -1.74, "optB88-vdW": -1.9, "RPBE": 0.22, "signs": "differ, but only by RPBE's"}, "clean": {"r²SCAN+rVV10": -1.4, "optB88-vdW": -1.55, "RPBE": 0.49}}, "rates": {"about": "By transition-state theory, at kT/h over the highest in free energy of the top and the two sides, with no tunnelling, diffusion or count of equivalent paths. Where two fragments meet, a constant is per site, and is to be multiplied by both coverages. The adsorbate's atoms vibrate harmonically on a rigid slab, with imaginary modes and those under 50 cm⁻¹ raised to that, which understates the entropy of what is loosely bound. They leave out the layer's own vibrations and the entropy of its arrangements. The products apart have no energy here, so no rise to them is counted.", "°C": [200, 300, 400], "forward": {"rev-vdW-DF2_zero_point_change_to_the_top_eV": -0.06, "rev-vdW-DF2_prefactor_over_the_top_at_300_°C_per_s": "1.2e+13", "log10_rate_constant_per_s": {"rev-vdW-DF2": [9.8, 10.4, 10.8], "r²SCAN+rVV10": [7.5, 8.5, 9.2], "optB88-vdW": [9.2, 9.9, 10.4], "RPBE": [10.7, 11.1, 11.5], "range_without_RPBE": [2.3, 1.9]}}, "from_the_gas": {"about": "Of an ideal gas that is trapped at every collision, and then either leaves or takes this step, on 15 sites a nm². It assumes a free way to where the path begins, which may be a ready hole in the layer, so the real chance may be orders of magnitude lower.", "collisions_per_site_and_s_at_10_Pa": [5000.0, 4500.0, 4200.0], "log10_chance_per_collision_if_the_way_in_is_free": {"rev-vdW-DF2": [0.0, 0.0, 0.0], "r²SCAN+rVV10": [0.0, 0.0, 0.0], "optB88-vdW": [0.0, 0.0, 0.0], "RPBE": [-7.4, -6.9, -6.4], "range": [7.4, 6.9, 6.4], "range_without_RPBE": [0.0, 0.0, 0.0]}}}, "in_rev-vdW-DF2": {"apart": {"Ni(dmap)2*": "O to 1 Al (×2)"}, "along_the_path": {"before": {"eV_against_the_top_on_the_structures_mesh": -0.35, "parting_Ni1–O8_Å": 2.05, "bonded": "O to 1 Al (×2); Ni to a spectator's H"}, "top": {"eV_against_the_top_on_the_structures_mesh": 0.0, "parting_Ni1–O8_Å": 2.17, "bonded": "Ni to 1 Al and 1 Ni; O to 1 Al (×2); Ni to a spectator's H"}, "after": {"eV_against_the_top_on_the_structures_mesh": -1.1, "parting_Ni1–O8_Å": 3.86, "bonded": "Ni to 2 Al and 2 Ni; O to 1 Al (×2); Ni to a spectator's H"}}, "at_the_top": {"bonds_to_the_slab_Å": {"Ni1–Ni(s)": [2.48], "Ni1–Al(s)": [2.5], "O8–Al(s)": [1.8], "O27–Al(s)": [1.88]}, "own_bonds_Å": {"C2–C6": 1.52, "Ni1–O8": 2.17, "C6–O8": 1.43, "C6–C9": 1.53, "C9–N12": 1.47, "N12–C13": 1.46, "N12–C17": 1.46, "C21–C25": 1.52, "Ni1–O27": 1.98, "C25–O27": 1.43, "C25–C28": 1.54, "Ni1–N31": 2.06, "C28–N31": 1.49, "N31–C32": 1.48, "N31–C36": 1.48}, "bader_charge_e": -1.01, "bader_charges_e": {"Ni1": 0.49, "C2": 0.02, "C6": 0.51, "O8": -1.3, "C9": 0.33, "N12": -0.96, "C13": 0.34, "C17": 0.34, "C21": 0.03, "C25": 0.52, "O27": -1.25, "C28": 0.28, "N31": -0.93, "C32": 0.3, "C36": 0.3}, "work_function_eV": {"the_layer_alone": 4.53, "with_it": 3.57}, "moment_of_the_cell_μB": 0.76, "wavenumbers_cm-1": "70i 42 54 60 65 70 82 97 101 108 120 149 164 167 172 186 190 223 226 242 249 253 272 276 290 295 328 345 357 363 404 416 431 440 473 491 514 641 645 783 792 846 849 881 894 929 932 977 996 1003 1029 1029 1041 1071 1072 1081 1084 1102 1119 1138 1156 1167 1186 1226 1250 1261 1295 1297 1301 1325 1331 1335 1347 1361 1363 1386 1389 1404 1406 1419 1423 1425 1427 1429 1435 1438 1442 1443 1443 1448 1449 1460 1462 2755 2809 2817 2847 2867 2883 2885 2891 2944 2945 2952 2954 2958 2985 2989 3003 3007 3008 3009 3024 3027 3031 3043 3083", "to_the_nearest_spectators_Å": ["Ni1–H(l) 1.58", "H30–H(l) 2.13", "H7–H(l) 2.37"]}}, "notes": ["On the clean face, the reactants are still whole on both sides of the saddle, so it only changes how they're bound. "], "doubts": ["The barrier to getting through the layer from the gas has no estimate here, and may be what limits this step."], "run_times": ["a search for a fragment's layers with the learned potential PET-MAD (151 atoms): 2,914 s on 16 vCPUs (AMD EPYC).", "anneals by molecular dynamics, and relaxations with a learned potential, and not DFT (130 atoms): 34 s on one shared H100.", "relaxations with a learned potential, and not DFT (130 atoms): 1 s on one shared H100.", "rev-vdW-DF2 relaxation of a slab in our DFT code, 4 runs (130 atoms): 80 to 413 s each on 16 vCPUs (AMD EPYC, Intel Xeon).", "rev-vdW-DF2 single point on a slab in our DFT code, with a search for lower electronic states, 3 runs (130 atoms): 43 to 1,575 s each on 16 vCPUs (AMD EPYC, Intel Xeon).", "a search for a fragment's poses with the learned potential PET-MAD (151 atoms): 1,405 s on 16 vCPUs (AMD EPYC).", "a search for a step's saddles with the learned potential PET-MAD, 4 runs (151 to 169 atoms): 2,736 to 9,546 s each on 16 vCPUs (AMD EPYC, Intel Xeon).", "a search for a fragment's poses among spectators with the learned potential PET-MAD (169 atoms): 697 s on 16 vCPUs (AMD EPYC).", "rev-vdW-DF2 search for a saddle and its ends in our DFT code, with the learned potential PET-MAD choosing the steps, 2 runs (169 atoms): 2,844 to 5,861 s each on 16 vCPUs (AMD EPYC).", "r²SCAN+rVV10 single point on a slab in our DFT code, with a search for lower electronic states (130 atoms): 519 s on 16 vCPUs (Intel Xeon).", "optB88-vdW single point on a slab in our DFT code, with a search for lower electronic states (130 atoms): 133 s on 16 vCPUs (Intel Xeon).", "RPBE single point on a slab in our DFT code, with a search for lower electronic states (130 atoms): 71 s on 16 vCPUs (AMD EPYC).", "rev-vdW-DF2 single point on a slab in our DFT code, with a search for lower electronic states (169 atoms): 308 s on 32 vCPUs (AMD EPYC).", "r²SCAN+rVV10 single point on a slab in our DFT code, with a search for lower electronic states (169 atoms): 337 s on 32 vCPUs (AMD EPYC).", "optB88-vdW single point on a slab in our DFT code, with a search for lower electronic states (169 atoms): 265 s on 32 vCPUs (AMD EPYC).", "RPBE single point on a slab in our DFT code, with a search for lower electronic states (169 atoms): 212 s on 32 vCPUs (AMD EPYC).", "rev-vdW-DF2 force constants of an adsorbate by finite differences in our DFT code, 7 runs (169 atoms): 1,354 to 2,993 s each on 16 vCPUs (AMD EPYC, Intel Xeon)."]}